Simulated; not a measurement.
{"formula": "NbS2", "space_group": "R3m", "property": "a calculation that gave no result", "of": {"calculation": "a fit to the energies of spin orders", "settings": {"transition": "Néel"}}, "method": {"name": "a fit to the energies of spin orders, for the crystal as relaxed in r²SCAN+rVV10", "program": "The DFT code for the ground state"}, "notes": ["The remaining notes are on the crystal's structure and ground state.", "r²SCAN+rVV10 can choose the wrong magnetic order, or give one to a crystal that really has none."], "caution": "The crystal's structure or ground state is in some doubt; see the notes after the results.", "structure": {"cell": {"a": 3.34, "c": 18.384}, "sites": [["Nb", "3a", 0, 0, 0], ["S", "3a", 0, 0, 0.2487], ["S", "3a", 0, 0, 0.4183]], "relaxed_in": "r²SCAN+rVV10", "starting_structure": "a calculated one from the Materials Project"}, "ground_state": {"method": "r²SCAN+rVV10", "program": "dft", "energy_above_hull_meV_per_atom": 0, "magnetic_order": "antiferromagnetic"}, "notes_on_the_results": {"notes": ["Like atoms have unlike moments in this crystal, so its orders don't differ by their spins' directions alone.", "The remaining notes are on the crystal's structure and ground state.", "In its magnetic order, a distortion shifts atoms by up to 0.01 Å, which is averaged out in the structure that is given.", "Calculated moments can open a gap as narrow as this crystal's in one that is really a metal, as r²SCAN's do in TaSe₂, though a real gap may also be wider."]}}